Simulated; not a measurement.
{"formula": "Ca2InSbO6", "space_group": "P2_1/c", "property": "band gap under pressure", "method": {"name": "r²SCAN, from cells of slightly less and more volume with the shape and atoms relaxed, at 0 K", "program": "dft", "known_error": "In our tests of r²SCAN on nine mostly stiff crystals without moments, the gap's dE/d ln V was on average 1.0 eV from the measured one and its dE/dP 7 meV per GPa, though a soft crystal's error per GPa can be many times that."}, "notes": ["The slopes leave out spin–orbit coupling, which can change them.", "The remaining notes are on the crystal's structure and ground state.", "The gap in r²SCAN is typically 20 to 30% too narrow, by our tests."], "structure": {"cell": {"a": 5.521, "b": 5.712, "c": 9.638, "beta": 124.82}, "sites": [["Ca", "4e", 0.2336, 0.0548, 0.7485], ["In", "2a", 0, 0, 0], ["Sb", "2d", 0.5, 0, 0.5], ["O", "4e", 0.1559, 0.1899, 0.4479], ["O", "4e", 0.2557, 0.7121, 0.4407], ["O", "4e", 0.3677, 0.0422, 0.2613]], "relaxed_in": "r²SCAN", "starting_structure": "a calculated one from the Open Quantum Materials Database"}, "values": {"gap_slope_with_pressure_meV_per_GPa": 56.6, "gap_slope_with_log_volume_eV": -8.9, "least_direct_gap_slope_with_log_volume_eV": -8.79, "hydrostatic_bulk_modulus_GPa": 157}, "ground_state": {"method": "r²SCAN", "program": "dft", "energy_above_hull_meV_per_atom": 0, "band_gap_eV": 3.16, "band_gap_with_spin_orbit_eV": 3.16, "magnetic_order": "none"}, "notes_on_the_results": {"notes": ["With 2% less and more volume (steps of 0.02 in ln V), and the shape and atoms relaxed, the pressure changes by +3.29 and −3.01 GPa, which is a bulk modulus of 157 GPa. Each 1% of volume changes a by 0.35%, b by 0.27% and c by 0.38%, and the angles too.", "The r²SCAN gap changes by +180 meV when squeezed and by −177 meV when stretched, so dE/d ln V is −8.90 eV and dE/dP is 56.6 meV per GPa.", "The least direct gap changes by +176 meV when squeezed and by −176 meV when stretched, so its dE/d ln V is −8.79 eV and its dE/dP is 55.9 meV per GPa."]}, "run_times": {"this_property": ["r²SCAN relaxation in a fixed cell, 7 runs (20 atoms, 150 k-points): from 13 s (2 steps) to 22 s (4 steps) on 16 vCPUs (AMD EPYC), summing to 2.0 min.", "r²SCAN single point with band energies, 3 runs (20 atoms, 36 k-points, bands at 59 k-points): 10 to 11 s each on 16 vCPUs (AMD EPYC), summing to 31 s.", "Together these used 41 vCPU-minutes."]}}